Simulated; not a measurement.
{"formula": "Ca2LaMg2", "space_group": "Cmcm", "property": "relaxed structure and formation energy", "method": {"name": "r²SCAN", "program": "dft", "known_error": "On alloys and other crystals with few anions or none in our tests, it missed measured formation enthalpies by 0.05 eV per atom and volumes by 1.5% on average. Its competing phases and elements may have used any of our builds. Put on one zero, their energies agreed within 0.13 meV per atom in nine of ten, but about one magnetic run in fifty ended in another state."}, "notes": ["A learned potential took the relaxation's first steps, and DFT finished it. No distortion of lower symmetry was looked for, except any that an order of spins or orbitals brings, so the crystal may be unstable against one.", "The hull is built from a list of measured and predicted phases of these elements, in the same method. Most of those were relaxed by a learned potential and then loosely by DFT, which in a few left the potential's cell as it was.", "The states at the Fermi level are averaged over about 0.1 eV.", "A label such as Ca1 counts that element's sites, in the structure's order.", "The formation energy is relative to fcc Ca, double hcp La and hcp Mg.", "Our list of phases has no other structure of this formula, so none was compared.", "r²SCAN can give a metal moments that are too large, or that the real one lacks, and can choose the wrong order."], "caution": "Some of these results are doubtful; see the notes after them.", "structure": {"cell": {"a": 3.914, "b": 29.838, "c": 5.766}, "sites": [["Ca", "4c", 0, 0.0446, 0.25], ["Ca", "4c", 0, 0.2315, 0.25], ["La", "4c", 0, 0.8535, 0.25], ["Mg", "4c", 0, 0.4478, 0.25], ["Mg", "4c", 0, 0.6363, 0.25]], "relaxed_in": "r²SCAN", "before_relaxation": {"source": "a calculated one from the Alexandria database", "space_group": "Cmcm", "cell": {"a": 3.899, "b": 29.493, "c": 5.765}, "sites": [["Ca", "4c", 0, 0.0453, 0.25], ["Ca", "4c", 0, 0.2327, 0.25], ["La", "4c", 0, 0.8533, 0.25], ["Mg", "4c", 0, 0.448, 0.25], ["Mg", "4c", 0, 0.6376, 0.25]]}}, "values": {"formation_energy_eV_per_atom": -0.042, "energy_above_hull_meV_per_atom": 54, "cohesive_energy_eV_per_atom": 2.35, "band_gap_eV": 0.0, "states_at_fermi_level_per_eV_per_atom": 0.78, "unenhanced_sommerfeld_coefficient_mJ_per_K2_per_mol_of_atoms": 1.85, "density_g_per_cm3": 2.64, "volume_Å3_per_atom": 33.67, "magnetic_order": "ferromagnetic", "kind_of_order_is_decided_in_this_method": false, "net_moment_μB_per_formula_unit": 0.26, "dimensions_of_bonding": 3, "is_polar": false, "nearest_neighbours_Å": {"Ca–Mg": 3.36, "La–Mg": 3.43}, "neighbours": {"Ca1": "8 Mg (2 at 3.36 and 6 at 3.49 Å) and 4 Ca (2 at 3.91 and 2 at 3.92 Å)", "Ca2": "2 Mg at 3.45 Å, 6 Ca (4 at 3.65 and 2 at 3.91 Å) and 4 La (2 at 3.84 and 2 at 4.13 Å) [anticuboctahedron]", "La": "6 Mg (2 at 3.43 and 4 at 3.50 Å), 6 Ca (2 at 3.84, 2 at 4.13 and 2 at 4.19 Å) and 2 La at 3.91 Å", "Mg1": "2 La at 3.43 Å and 6 Ca at 3.49 Å", "Mg2": "4 Ca (2 at 3.36 and 2 at 3.45 Å) and 4 La at 3.50 Å"}, "shortest_distances_of_other_pairs_Å": {"Mg–Mg": 3.82}, "lowest_mixture_of_other_formulas": [{"formula": "CaLaMg2", "space_group": "Fm-3m", "share_of_atoms": 0.8, "formation_energy_eV_per_atom": -0.12, "structure_is_from": "the Materials Project"}, {"formula": "Ca", "share_of_atoms": 0.2}], "energy_above_that_mixture_meV_per_atom": 54}, "notes_on_the_results": {"notes": ["The magnetic order is undecided, since a rougher run with opposed spins, which are slight within the atomic spheres, ended near or below parallel spins and wasn't followed up."]}, "run_times": {"relaxation_and_ground_state": ["The learned potential PET-MAD, first guess at the structure, which DFT may not use (10 atoms): 20 s on 4 vCPUs (AMD EPYC).", "r²SCAN single point, 7 runs (10 atoms): from 12 s (100 k-points, light settings) to 60 s (100 k-points, spin-polarised, light settings) on 4 vCPUs (AMD EPYC), summing to 3.5 min.", "r²SCAN single point, 14 runs: from 10 s (10 atoms, 405 k-points) to 2.5 min (40 atoms, 60 k-points, spin-polarised, light settings) on 16 vCPUs, summing to 9.7 min.", "r²SCAN relaxation, 5 runs: from 15 s (10 atoms, 160 k-points, 6 steps) to 8.2 min (20 atoms, 240 k-points, spin-polarised, 9 steps) on 16 vCPUs, summing to 11 min.", "r²SCAN single point with band energies (10 atoms, 480 k-points, bands at 152 k-points, spin-polarised): 54 s on 16 vCPUs (AMD EPYC).", "Together these used 6.0 vCPU-hours."]}}